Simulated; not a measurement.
{"formula": "PtGeSe", "space_group": "Pca2_1", "property": "point defect", "of": {"defect": "P on Se's site"}, "method": {"name": "HSE06 supercell at one k-point, with the atoms held where r²SCAN left them after a search in PBEsol, and corrected for its size", "program": "VASP 6.6.1, with our DFT code for the band gap and the permittivities, and pydefect 0.10.1 for the correction", "known_error": "Only two deep acceptors' levels were checked, which were 0.06 and 0.13 eV deeper than measured."}, "notes": ["Charges from +1 to −1 were calculated, in a supercell of 48 atoms whose images lie 10.5 Å apart. There, at one mean-value k-point, away from Γ, VASP relaxed six defect structures with PBEsol, and then, with r²SCAN, the best at each charge that the defect held. A relaxation stops, often at its first step in the second functional, once it is predicted to gain under 4 meV more in the first or 8 meV in the second, and that gain is counted. One that runs out of steps may have up to 50 meV left. The size correction (after Kumagai and Oba) uses a static permittivity of 23 to 26 by axis.", "This method can miss carriers that trap themselves on low-spin Co in its oxides, so it may miss one on Pt here, and a shallow level may in truth be deep.", "Only the nearest neighbours are listed, so longer bonds may be left out.", "A shallow level's depth isn't the hybrid's own, since the model takes its mass and permittivity from the study in r²SCAN."], "caution": "Some of these results are doubtful; see the notes after them.", "structure": {"cell": {"a": 6.054, "b": 6.111, "c": 6.025}, "sites": [["Pt", "4a", -0.0095, 0.2605, 0], ["Ge", "4a", 0.1177, 0.6253, 0.1212], ["Se", "4a", 0.1166, 0.1368, 0.3886]], "relaxed_in": "r²SCAN", "starting_structure": "a measured one from the Crystallography Open Database"}, "values": {"host_band_gap_eV": 0.85, "stable_charges": [0, -1], "transition_levels": [{"charges": "0/-1", "above_valence_band_eV": 0.0, "below_conduction_band_eV": 0.85, "kind": "shallow acceptor"}]}, "ground_state": {"method": "r²SCAN", "program": "our DFT code", "energy_above_hull_meV_per_atom": 0, "magnetic_order": "none"}, "notes_on_the_results": {"notes": ["VASP then ran HSE06 on two of the defect's structures and on the perfect cell, with the atoms held. Those are the states that were stable in r²SCAN or might become so, and the hybrid hasn't tested any other charge. The valence-band top is the perfect cell's highest level, moved by r²SCAN's step from its k-point to the true top, and the gap of 0.9 eV is HSE06's by our DFT code. These values leave out spin–orbit coupling, which hardly changes the ground state's gap.", "As the Fermi level rises through the gap, the defect's charge goes from 0 to −1. (0/−1) is shallow: no deeper state of its hole was found, and a hydrogen-like model with a calculated band mass of 0.32 free-electron masses binds it by under 0.01 eV. No positive state was found to be stable in the gap.", "Counting from the valence-band top, the study from r²SCAN's energies, in the same gap, has (0/−1) shallow, under 0.01 eV from the valence-band top by a hydrogen-like model.", "At a charge of −1, it has 1 Ge at 2.37 Å and 3 Pt at 2.47 to 2.50 Å, where Se had 1 Ge at 2.47 Å and 3 Pt at 2.58 to 2.60 Å.", "In HSE06 some of the charge is in a band at a charge of 0, so that state is left out.", "These further numbers aren't settled. A state at a charge of 0 isn't counted, since some of the charge is in a band. If it is counted, then by HSE06's own states, at 0 and −1, (0/−1) lies 0.06 eV above the valence-band top. The energy of so spread a hole depends on the cell. At its one k-point, the perfect crystal's highest filled level lies 0.35 eV below the valence-band top, and the hole gains up to 0.15 eV by exchange with itself.", "The remaining notes are on the crystal's structure and ground state.", "At its size, the gap in r²SCAN is typically 20 to 40% too narrow, by our tests, and can be under half the real one."]}, "run_times": {"this_property": ["Our DFT code, HSE06 single point with band energies (12 atoms, 5×5×5 k-mesh, bands at 6 k-points): 4.4 min on 16 vCPUs (AMD EPYC).", "Our DFT code, HSE06 single point (12 atoms, 5×5×5 k-mesh): 2.8 min on 16 vCPUs (AMD EPYC).", "Our DFT code, r²SCAN single point with band energies (12 atoms, 5×5×5 k-mesh, bands at 4 k-points): 18 s on 4 vCPUs (AMD EPYC).", "Our DFT code, r²SCAN DFPT Γ-point phonons, permittivity and Born charges with their ground state (12 atoms, 96 k-points, 8×8×8 k-mesh for the density and further k-points of its own for the field's response): 3.2 min on 16 vCPUs (AMD EPYC).", "pydefect, finite-size charge corrections, 6 runs: 2 to 3 s each on 4 vCPUs, summing to 13 s.", "Its runs, timed or not, include those on the perfect crystal, and the semilocal search for the defect's structures."]}}